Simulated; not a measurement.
{"material": "amorphous SiO₂/largely crystalline HfO₂ with an oxide layer of 75% Ti and 25% Sn", "family": "dipole layers between amorphous silica and largely crystalline hafnia", "design": {"dopant": "Sn", "codopant": "Ti", "share": 75}, "added_cations_1e14_per_cm2": {"Sn": 1.81, "Ti": 5.44}, "method": "Learned potentials made this structure. NEP89 quenched the two films, and PET-MAD relaxed them, and then, with every mass set to 25 u, melted the middle of the stack at 5000 K, held it at 3200 K for 4.5 ps, cooled it to 1400 K in 9 ps and then to 100 K, and relaxed it. r²SCAN at 500 eV (PAW, Γ point, dipole correction) then relaxed it for up to 12 steps, towards 0.12 eV/Å. Atoms tagged 0 stayed where the potentials put them, and those tagged 2 moved as one body. The undoped stacks' and crystalline oxides' values were calculated beforehand in the DFT code, with the same PAW files. A threshold shift is the vacuum step of a blank, which is the same stack with a layer of HfO₂, less this stack's.", "check_against_measurements": "This method missed its check: for six elements, differences between mean shifts were 0.32 V off, where 0.25 was allowed and predicting no change gives 0.44. That supports a large change's direction, and not its size. The other quantities are unchecked. No measured shift was compared for Sn. Measured with Ti alone, in other stacks: about +0.25 V for 1 nm of its oxide (Maeng et al., Applied Physics Letters 96, 082905, 2010).", "limits": "There is no silicon channel, gate metal or fixed charge, and the layer was put at the interface by hand. The potentials have no explicit long-range electrostatics. PET-MAD's energies favour large dipoles more than r²SCAN's do, so it probably exaggerates differences between layers. The slab's free faces can set its gap. The melt's height is fixed by an assumed volume for each oxide, which the added thickness mostly repeats.", "note": "This is one small glass. Its step scatters from glass to glass by 0.6 to 1.2 V, depending on the layer, so only the mean of many is a prediction. A state's shares are as the DFT code divides it among the atoms, and another division would give other shares.", "zero_of_the_shifts": "The blank only adds HfO₂ to HfO₂, which should shift nothing, yet its vacuum step lies 0.26 ± 0.05 V from that of the stack with no layer, for an unknown cause. So the zero of these shifts is unsure by about that much, and those from the blank were mostly more negative than the measured ones. This layer's mean shift is negative from the blank and positive from the stack with no layer, so the calculation doesn't show which way it moves a threshold.", "threshold_shift_of_all_cells_V": {"mean": -0.15, "standard_error": 0.065, "cells": 123, "mean_from_the_stack_with_no_layer": 0.126}, "r2SCAN": {"vacuum_step_hafnia_less_silica_eV": -2.062, "slab_gap_eV": 3.291, "highest_filled_state_shares": {"O": 0.96, "Si": 0.03, "Hf": 0.01, "Ti": 0.0, "Sn": 0.0}, "lowest_empty_state_shares": {"O": 0.28, "Si": 0.01, "Hf": 0.02, "Ti": 0.59, "Sn": 0.11}, "threshold_shift_V": 0.47, "largest_force_left_eV_per_angstrom": 0.095, "dopants": {"Sn": {"effective_coordination_number": 4.84, "oxygen_bond_angstrom": 2.024, "share_of_its_oxygens_on_Si": 0.3, "share_of_its_oxygens_on_Hf": 0.5}, "Ti": {"effective_coordination_number": 4.21, "oxygen_bond_angstrom": 1.87, "share_of_its_oxygens_on_Si": 0.35, "share_of_its_oxygens_on_Hf": 0.35}}, "Si_O_Si_bridges": 43, "oxygens_on_one_Si": 10, "O_O_bonds": 0}, "structure_from_the_learned_potentials": {"cell_angstrom": [10.5, 10.5, 29.0], "elements": "O O O Si O Si O Si O O O Si Si O Si O Si O O Si O O O Si Si O O O Si Si O Si O Si O Si O Si O Si O O Si O Si O O O O Si O O O O O O O O O O Si O Si O Si O O O O O Si O O O O O Hf O Hf Hf Hf Hf O O O O Hf O O Hf O O Hf O O Hf O O Hf O O O Hf O O O O Hf O Hf Hf O O O Hf O Hf O Hf O Hf O O Hf O O O O O O O O O O Hf Hf O Hf O Hf O O Hf O O O O Ti Sn O Ti O O O Ti O Ti Sn O Ti O O O O O Ti O O", "tags": "000101100101110000010110110111000110101010011011010010101100001101010001111121112211212122222212221121112121221222111212111222212112112122122112111111111111111111111111", "positions_angstrom": [[5.747, 2.725, 7.808], [1.735, 3.892, 5.84], [0.318, 4.396, 7.986], [6.141, 3.189, 9.325], [6.294, 5.914, 7.668], [6.368, 4.606, 13.708], [2.08, 3.821, 9.924], [0.259, 4.372, 6.359], [9.318, 0.576, 5.578], [7.113, 6.543, 10.086], [5.131, 6.697, 5.572], [9.602, 9.167, 14.151], [1.027, 4.886, 9.337], [0.429, 1.689, 12.197], [8.843, 1.992, 6.238], [10.344, 5.91, 5.955], [7.461, 5.685, 8.77], [9.013, 8.357, 6.218], [1.593, 8.544, 7.942], [5.564, 9.343, 11.946], [6.5, 4.325, 5.617], [5.288, 9.094, 10.34], [9.746, 9.791, 12.613], [5.953, 2.95, 6.219], [1.576, 7.802, 9.35], [4.363, 8.996, 12.98], [3.918, 0.04, 8.805], [10.366, 5.254, 10.42], [10.314, 6.682, 11.216], [4.137, 8.957, 9.221], [9.634, 3.344, 5.748], [9.035, 6.769, 6.42], [1.346, 0.962, 8.61], [3.438, 3.823, 10.84], [7.566, 5.018, 14.743], [6.416, 5.857, 6.039], [0.186, 7.898, 10.178], [2.049, 9.017, 6.459], [6.552, 2.109, 10.449], [10.226, 0.905, 8.641], [6.771, 8.274, 12.148], [4.352, 7.884, 7.911], [3.193, 3.701, 6.568], [1.86, 6.242, 9.059], [7.29, 6.824, 11.679], [0.735, 9.336, 5.602], [2.857, 8.436, 10.1], [6.5, 5.643, 12.452], [9.304, 1.963, 7.807], [6.778, 1.803, 12.039], [8.743, 6.346, 7.992], [9.842, 10.011, 7.914], [3.418, 5.194, 11.733], [4.4, 3.028, 5.654], [6.005, 0.388, 12.288], [3.531, 5.275, 7.049], [4.792, 3.885, 9.932], [4.953, 4.794, 14.559], [7.236, 1.981, 5.903], [2.794, 10.474, 6.567], [9.833, 9.723, 6.314], [7.792, 6.409, 5.464], [9.675, 0.731, 11.799], [8.351, 1.517, 12.285], [3.943, 6.858, 6.675], [9.722, 0.712, 10.177], [7.516, 4.09, 9.087], [1.76, 3.969, 13.459], [2.828, 7.73, 5.862], [3.059, 2.506, 7.69], [2.815, 0.906, 7.919], [9.243, 10.474, 15.089], [2.579, 4.27, 16.101], [5.998, 2.704, 19.861], [3.149, 6.902, 14.201], [2.376, 0.128, 19.161], [0.732, 5.526, 23.105], [4.47, 7.995, 18.0], [9.502, 3.988, 18.121], [0.721, 1.276, 19.386], [2.484, 8.19, 22.0], [7.731, 5.527, 23.105], [1.342, 2.031, 14.886], [0.158, 0.276, 17.483], [7.733, 6.779, 21.522], [6.04, 7.931, 19.925], [9.482, 8.19, 22.003], [6.006, 0.209, 19.813], [7.73, 4.055, 21.717], [5.979, 2.939, 22.007], [0.731, 9.305, 21.718], [9.48, 4.379, 23.532], [7.733, 0.274, 23.111], [7.73, 1.528, 21.53], [7.704, 10.444, 17.865], [0.732, 0.274, 23.112], [5.986, 9.627, 23.533], [2.482, 4.377, 23.535], [2.525, 3.978, 18.137], [7.724, 2.776, 17.947], [7.734, 9.308, 21.714], [4.275, 2.799, 17.979], [7.737, 6.555, 19.379], [9.502, 0.105, 19.668], [5.977, 1.571, 23.484], [7.704, 5.301, 17.598], [2.48, 6.819, 23.473], [0.791, 6.668, 19.333], [5.982, 6.822, 23.475], [4.23, 5.526, 23.103], [6.02, 3.948, 18.238], [4.228, 4.053, 21.715], [9.48, 9.626, 23.536], [9.483, 1.569, 23.484], [2.814, 9.084, 17.722], [7.527, 7.942, 17.833], [6.025, 9.325, 18.377], [2.479, 1.567, 23.486], [9.361, 9.17, 18.113], [5.979, 4.381, 23.529], [4.189, 1.304, 19.374], [6.022, 5.388, 19.64], [4.453, 10.48, 17.814], [2.48, 2.936, 22.01], [0.731, 6.778, 21.52], [4.232, 6.779, 21.52], [2.484, 9.624, 23.531], [3.035, 9.529, 15.724], [9.484, 6.82, 23.477], [9.432, 7.932, 19.767], [0.68, 5.321, 17.744], [0.731, 1.526, 21.528], [2.536, 5.406, 19.541], [2.502, 2.62, 19.87], [9.48, 2.939, 22.009], [4.253, 6.585, 19.41], [4.229, 1.528, 21.528], [5.984, 8.19, 22.001], [0.824, 2.764, 17.979], [4.234, 0.274, 23.111], [4.236, 9.306, 21.717], [9.454, 5.427, 19.574], [7.771, 1.324, 19.424], [0.732, 4.053, 21.718], [0.814, 8.309, 17.968], [9.542, 7.306, 16.696], [9.838, 3.331, 16.014], [4.242, 6.082, 15.73], [7.768, 6.713, 15.834], [8.438, 8.079, 14.436], [2.312, 5.725, 13.059], [1.035, 6.712, 12.282], [0.617, 8.568, 14.652], [8.897, 6.807, 11.936], [1.993, 1.899, 13.0], [5.738, 7.011, 15.782], [0.789, 7.151, 16.011], [10.305, 1.378, 15.914], [4.44, 5.309, 17.613], [1.076, 3.996, 15.214], [6.4, 3.073, 13.033], [3.295, 2.508, 11.793], [2.553, 7.89, 19.804], [2.531, 7.096, 16.648], [2.337, 0.147, 13.276], [2.85, 9.075, 14.038], [0.596, 5.761, 14.877], [9.488, 2.694, 19.802]]}, "structure_after_r2SCAN": {"cell_angstrom": [10.5, 10.5, 29.0], "elements": "O O O Si O Si O Si O O O Si Si O Si O Si O O Si O O O Si Si O O O Si Si O Si O Si O Si O Si O Si O O Si O Si O O O O Si O O O O O O O O O O Si O Si O Si O O O O O Si O O O O O Hf O Hf Hf Hf Hf O O O O Hf O O Hf O O Hf O O Hf O O Hf O O O Hf O O O O Hf O Hf Hf O O O Hf O Hf O Hf O Hf O O Hf O O O O O O O O O O Hf Hf O Hf O Hf O O Hf O O O O Ti Sn O Ti O O O Ti O Ti Sn O Ti O O O O O Ti O O", "tags": "000101100101110000010110110111000110101010011011010010101100001101010001111121112211212122222212221121112121221222111212111222212112112122122112111111111111111111111111", "positions_angstrom": [[5.747, 2.725, 7.808], [1.735, 3.892, 5.84], [0.318, 4.396, 7.986], [6.19, 3.156, 9.307], [6.294, 5.914, 7.668], [6.642, 4.57, 13.598], [2.152, 3.805, 9.882], [0.259, 4.372, 6.359], [9.318, 0.576, 5.578], [7.156, 6.569, 10.067], [5.131, 6.697, 5.572], [9.946, 9.056, 14.024], [1.088, 4.866, 9.309], [0.506, 1.683, 12.23], [8.843, 1.992, 6.238], [10.344, 5.91, 5.955], [7.461, 5.685, 8.77], [9.013, 8.357, 6.218], [1.593, 8.544, 7.942], [5.711, 9.338, 11.834], [6.5, 4.325, 5.617], [5.383, 9.087, 10.252], [9.987, 9.725, 12.522], [5.953, 2.95, 6.219], [1.63, 7.788, 9.336], [4.538, 8.881, 12.846], [3.918, 0.04, 8.805], [10.446, 5.206, 10.415], [10.411, 6.642, 11.177], [4.17, 8.96, 9.199], [9.634, 3.344, 5.748], [9.035, 6.769, 6.42], [1.346, 0.962, 8.61], [3.518, 3.802, 10.779], [7.909, 4.917, 14.576], [6.416, 5.857, 6.039], [0.231, 7.868, 10.147], [2.049, 9.017, 6.459], [6.666, 2.047, 10.377], [10.226, 0.905, 8.641], [6.977, 8.348, 12.055], [4.352, 7.884, 7.911], [3.193, 3.701, 6.568], [1.915, 6.23, 9.042], [7.416, 6.856, 11.634], [0.735, 9.336, 5.602], [2.905, 8.428, 10.096], [6.626, 5.7, 12.43], [9.304, 1.963, 7.807], [6.9, 1.751, 11.962], [8.743, 6.346, 7.992], [9.842, 10.011, 7.914], [3.512, 5.157, 11.687], [4.4, 3.028, 5.654], [6.044, 0.389, 12.226], [3.531, 5.275, 7.049], [4.88, 3.886, 9.913], [5.258, 4.713, 14.476], [7.236, 1.981, 5.903], [2.794, 10.474, 6.567], [9.833, 9.723, 6.314], [7.792, 6.409, 5.464], [9.798, 0.686, 11.785], [8.434, 1.365, 12.298], [3.943, 6.858, 6.675], [9.776, 0.712, 10.177], [7.516, 4.09, 9.087], [1.982, 3.845, 13.314], [2.828, 7.73, 5.862], [3.059, 2.506, 7.69], [2.815, 0.906, 7.919], [9.648, 10.306, 15.059], [3.058, 4.19, 15.873], [6.542, 2.631, 19.59], [3.337, 6.851, 14.121], [2.923, 0.056, 18.942], [1.297, 5.454, 22.826], [5.008, 7.929, 17.75], [10.027, 3.911, 17.893], [1.263, 1.201, 19.12], [3.048, 8.118, 21.722], [8.295, 5.454, 22.826], [1.83, 1.89, 14.787], [0.723, 0.187, 17.255], [8.297, 6.707, 21.243], [6.609, 7.87, 19.646], [10.046, 8.118, 21.725], [6.54, 0.138, 19.531], [8.294, 3.983, 21.439], [6.543, 2.867, 21.729], [1.295, 9.233, 21.439], [10.044, 4.306, 23.254], [8.297, 0.202, 22.832], [8.294, 1.456, 21.251], [8.246, 10.372, 17.611], [1.296, 0.201, 22.833], [6.55, 9.555, 23.254], [3.046, 4.304, 23.256], [3.082, 3.898, 17.89], [8.263, 2.692, 17.704], [8.298, 9.235, 21.435], [4.827, 2.716, 17.705], [8.272, 6.491, 19.122], [10.048, 0.028, 19.409], [6.541, 1.499, 23.205], [8.237, 5.22, 17.355], [3.044, 6.747, 23.194], [1.333, 6.583, 19.063], [6.546, 6.749, 23.196], [4.794, 5.454, 22.825], [6.557, 3.866, 17.977], [4.792, 3.981, 21.436], [10.044, 9.553, 23.257], [10.047, 1.497, 23.205], [3.321, 9.006, 17.522], [8.024, 7.85, 17.524], [6.552, 9.261, 18.088], [3.043, 1.494, 23.207], [9.895, 9.089, 17.828], [6.543, 4.308, 23.251], [4.736, 1.226, 19.096], [6.565, 5.313, 19.375], [4.97, 10.406, 17.536], [3.044, 2.864, 21.731], [1.295, 6.706, 21.241], [4.796, 6.707, 21.241], [3.048, 9.552, 23.252], [3.293, 9.447, 15.538], [10.048, 6.747, 23.198], [9.946, 7.866, 19.486], [1.182, 5.242, 17.476], [1.296, 1.454, 21.249], [3.058, 5.334, 19.289], [3.055, 2.55, 19.591], [10.044, 2.866, 21.73], [4.788, 6.51, 19.139], [4.793, 1.455, 21.249], [6.548, 8.118, 21.722], [1.36, 2.697, 17.7], [4.798, 0.201, 22.832], [4.8, 9.234, 21.438], [9.988, 5.358, 19.328], [8.318, 1.233, 19.16], [1.296, 3.981, 21.439], [1.321, 8.232, 17.731], [10.054, 7.197, 16.455], [10.246, 3.21, 15.796], [4.63, 6.056, 15.576], [8.194, 6.618, 15.656], [8.759, 8.005, 14.304], [2.412, 5.688, 13.013], [1.161, 6.69, 12.209], [0.964, 8.444, 14.443], [9.008, 6.761, 11.907], [2.184, 1.781, 12.842], [6.16, 6.946, 15.556], [1.3, 7.038, 15.826], [10.729, 1.271, 15.724], [4.942, 5.221, 17.404], [1.503, 3.859, 15.093], [6.61, 3.069, 12.903], [3.447, 2.426, 11.648], [3.096, 7.823, 19.535], [3.029, 6.96, 16.601], [2.465, 0.008, 13.04], [3.029, 8.982, 13.858], [1.017, 5.634, 14.705], [10.048, 2.617, 19.54]]}, "run_times": ["melt and quench of 2 cells with the learned potential PET-MAD, 64 runs (168 atoms): 2,200 to 5,316 s each on 4 vCPUs (AMD EPYC, Intel Xeon).", "r²SCAN relaxation, 128 runs (168 atoms): 105 to 1,274 s each on 16 vCPUs (AMD EPYC, Intel Xeon).", "HSE06 single point, 4 runs (168 atoms): 670 to 1,073 s each on 16 vCPUs (AMD EPYC, Intel Xeon)."]}